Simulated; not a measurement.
{"formula": "Sr8PtAu2N", "space_group": "P2/m", "property": "plasma frequency and Fermi velocity", "method": {"name": "r²SCAN", "program": "The DFT code and BoltzTraP2 26.3.1", "known_error": "In our tests on 28 metals, its plasma frequencies missed the measured ones by 13% in the median and were mostly too high, most of all in the magnets Fe and FeSn, at 1.7 and 2.6 times the measured."}, "notes": ["BoltzTraP2 interpolated the bands from 1001 irreducible k-points. The sums over the Fermi surface are at 300 K, without spin–orbit coupling. The plasma frequency is Drude's, unscreened. All electrons are taken to have one mean free path λ, which isn't calculated. Correlations that make electrons heavier are left out."], "values": {"plasma_frequency_eV": 2.07, "rms_fermi_velocity_1e5_m_per_s": 3.42, "resistivity_times_mean_free_path_1e-16_ohm_m2": 41.8, "lowest_plasma_frequency_eV": 1.9, "highest_plasma_frequency_eV": 2.15, "resistivity_times_mean_free_path_along_best_axis_1e-16_ohm_m2": 37.2, "resistivity_times_mean_free_path_along_worst_axis_1e-16_ohm_m2": 49.0}, "structure": {"cell": {"a": 7.044, "b": 8.598, "c": 7.191, "beta": 90.93}, "sites": [["Sr", "2m", 0.2762, 0, 0.6802], ["Sr", "2n", 0.2364, 0.5, 0.7248], ["Sr", "4o", 0.2052, 0.2725, 0.1676], ["Pt", "1a", 0, 0, 0], ["Au", "2l", 0.5, 0.276, 0.5], ["N", "1b", 0, 0.5, 0]], "relaxed_in": "r²SCAN", "starting_structure": "a calculated one from the Alexandria database"}, "ground_state": {"method": "r²SCAN", "program": "dft", "energy_above_hull_meV_per_atom": 52, "magnetic_order": "none"}, "notes_on_the_results": {"notes": ["The plasma frequency is 2.15 eV at 17° from the normal to the ab plane, 2.14 at 17° from a and 1.90 along b, with a root mean square of 2.07. On their own k-mesh, these sums have 0.51 states per eV and atom at the Fermi level.", "The resistivity times λ is 37.2 × 10⁻¹⁶ Ω m² at 20° from [101], 41.0 at 21° from [10−1] and 49.0 along b, with a harmonic mean of 41.8."]}, "run_times": {"this_property": ["r²SCAN single point with band energies, 7 runs (12 atoms, 96 k-points): from 16 s (bands at 63 k-points) to 49 s (bands at 390 k-points) on 16 vCPUs, summing to 3.3 min.", "BoltzTraP2, band interpolation and Boltzmann transport, 4 runs (12 atoms, 7 bands): from 2 s (63 irreducible k-points) to 5 s (1,001 irreducible k-points) on 4 vCPUs (Intel Xeon), summing to 12 s.", "Together these used 54 vCPU-minutes."]}}